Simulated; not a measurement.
{"formula": "Sc3Co2ZnIn3", "space_group": "P-6", "property": "plasma frequency and Fermi velocity", "method": {"name": "r²SCAN", "program": "The DFT code and BoltzTraP2 26.3.1", "known_error": "In our tests on 28 metals, its plasma frequencies missed the measured ones by 13% in the median and were mostly too high, most of all in the magnets Fe and FeSn, at 1.7 and 2.6 times the measured."}, "notes": ["BoltzTraP2 interpolated the bands from 154 irreducible k-points. The sums over the Fermi surface are at 300 K, without spin–orbit coupling. The plasma frequency is Drude's, unscreened. All electrons are taken to have one mean free path λ, which isn't calculated. Correlations that make electrons heavier are left out.", "These are the figures of the magnetic order that is given, and can change much with that order.", "The remaining notes are on the crystal's structure and ground state.", "r²SCAN puts the magnetic metals Cr, Fe and Co too low in energy beside many of their compounds, so one that has been made can seem unstable, most of all where that element is among its competing phases.", "r²SCAN can give a metal moments that are too large, or that the real one lacks, and can choose the wrong order."], "caution": "The crystal's structure or ground state is in some doubt; see the notes after the results.", "values": {"plasma_frequency_eV": 2.7, "rms_fermi_velocity_1e5_m_per_s": 2.65, "resistivity_times_mean_free_path_1e-16_ohm_m2": 20.2, "lowest_plasma_frequency_eV": 2.36, "highest_plasma_frequency_eV": 3.28, "resistivity_times_mean_free_path_along_best_axis_1e-16_ohm_m2": 15.4, "resistivity_times_mean_free_path_along_worst_axis_1e-16_ohm_m2": 24.0, "spin_polarisation_of_current_percent": 21}, "structure": {"cell": {"a": 7.516, "c": 3.359}, "sites": [["Sc", "3j", 0.0341, 0.4098, 0], ["Co", "1a", 0, 0, 0], ["Co", "1d", "1/3", "2/3", 0.5], ["Zn", "1f", "2/3", "1/3", 0.5], ["In", "3k", 0.2753, 0.2654, 0.5]], "relaxed_in": "r²SCAN", "starting_structure": "a calculated one, made by putting other elements into a structure from the Materials Project or the Crystallography Open Database and relaxing it with the learned potential PET-OMat"}, "ground_state": {"method": "r²SCAN", "program": "dft", "energy_above_hull_meV_per_atom": 37, "magnetic_order": "ferrimagnetic", "kind_of_order_is_decided_in_this_method": false}, "notes_on_the_results": {"notes": ["The plasma frequency is 2.36 eV in the ab plane and 3.28 along c, with a root mean square of 2.70.", "The resistivity times λ is 24.0 × 10⁻¹⁶ Ω m² in the ab plane and 15.4 along c, with a harmonic mean of 20.2.", "The mean plasma frequency is 2.10 eV for the majority spin and 1.69 eV for the minority spin, which add in squares. In these sums the two spins have 0.30 and 0.43 states per eV and atom, with root-mean-square velocities of 3.22 and 2.17 × 10⁵ m/s. With one relaxation time, the current's spin polarisation is 21%, in favour of the majority spin.", "The remaining notes are on the crystal's structure and ground state.", "The magnetic order is undecided, since the lowest states are too close to rank with confidence."]}, "run_times": {"this_property": ["r²SCAN single point with band energies, 3 runs (9 atoms, 720 k-points, spin-polarised): from 31 s (bands at 64 k-points) to 46 s (bands at 320 k-points) on 16 vCPUs (AMD EPYC), summing to 1.9 min.", "BoltzTraP2, band interpolation and Boltzmann transport, 2 runs (9 atoms): 6 s (10 bands, 64 irreducible k-points) and 6 s (11 bands, 154 irreducible k-points) on 4 vCPUs (AMD EPYC).", "Together these used 31 vCPU-minutes."]}}